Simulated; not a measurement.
{"formula": "SrIr2As2", "space_group": "I4/mmm", "property": "surface energy and work function", "of": {"face": "(1 0 1)", "termination": "half a plane of Sr, with Ir at 0.96 Å beneath it as cut"}, "method": {"name": "r²SCAN on a slab", "program": "dft"}, "notes": ["Those differ slightly, which adds to the error of any difference between the runs, and can by itself fail a check.", "The cut leaves half of one plane on each side, and a face that ends in a whole plane can have very different values.", "The cut breaks 15.3 Sr–As (3.32 Å), 7.6 Ir–As (2.46 Å) and 7.6 Ir–Ir (2.87 Å) bonds per nm², for the two new faces together.", "The slab is bare and stoichiometric. A learned potential (PET-OMat) chose its cut and starting positions, from which r²SCAN relaxed it, with its middle held.", "The values leave out spin–orbit coupling."], "caution": "Some of these results are doubtful; see the notes after them.", "structure": {"cell": {"a": 4.056, "c": 12.282}, "sites": [["Sr", "2a", 0, 0, 0], ["Ir", "4d", 0, 0.5, 0.25], ["As", "4e", 0, 0, 0.3634]], "relaxed_in": "r²SCAN", "starting_structure": "a calculated one from the Materials Cloud three-dimensional crystals database, as copied in the data set Massive Atomic Diversity", "slab": {"atoms": 40, "thickness_A": 15.4, "surface_cell": {"a": 4.06, "b": 12.93, "gamma": 90.0}}}, "values": {"surface_energy_J_per_m2": null, "work_function_eV": null}, "ground_state": {"method": "r²SCAN", "program": "dft", "energy_above_hull_meV_per_atom": 29, "magnetic_order": "none"}, "notes_on_the_results": {"notes": ["More than 3.5 Å below the face, neighbouring atoms move 0.7 Å against each other as the slab relaxes, so it may no longer be a piece of this crystal. So its figures are unreliable, and none is given as a value.", "The remaining notes are on the crystal's structure and ground state.", "The crystal lies 29 meV per atom above another structure of this formula, one built by analogy with a form of SrIr₂P₂, in space group P3_221."], "on_the_method": {"known_error": "None applies, since it gives no value."}}, "run_times": {"this_property": ["The learned potential PET-OMat, first guess at the structure, which DFT may not use (5 atoms): 11 s on 4 vCPUs (AMD EPYC).", "The learned potential PET-OMat, screening and relaxations of candidate slabs, 3 runs (at most 112 atoms): from 31 s (1 face) to 1.9 min (12 faces) on 16 vCPUs, summing to 3.9 min.", "r²SCAN relaxation in a fixed cell, 5 runs (cell with vacuum): from 19 s (15 atoms, 81 k-points, 4 steps) to 77 s (25 atoms, 45 k-points, 6 steps) on 16 vCPUs (AMD EPYC), summing to 4.8 min.", "r²SCAN single point, 6 runs: from 20 s (10 atoms, 1,100 k-points) to 81 s (40 atoms, 70 k-points, cell with vacuum) on 16 vCPUs (AMD EPYC), summing to 4.5 min.", "r²SCAN single point, 3 runs (5 atoms): from 36 s (2,156 k-points) to 72 s (2,254 k-points) on 4 vCPUs (AMD EPYC), summing to 2.9 min.", "r²SCAN single point (30 atoms, 100 k-points, cell with vacuum): 99 s on 16 vCPUs (AMD EPYC).", "Together these used 4.1 vCPU-hours.", "These runs were for 5 cuts of its faces together."]}}